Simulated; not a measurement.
{"formula": "Ba3Ag2Si2", "space_group": "C2/m", "property": "Bader charges", "method": {"name": "r²SCAN, with Bader's analysis of the density", "program": "our DFT code", "known_error": "In our tests on over 100 crystals, our DFT code's and VASP's mean charges of an element differed by 0.01 e in the median, and by about 0.3 e at most, in perchlorates, where our DFT code's match a calculation with all the electrons."}, "notes": ["Sites are numbered by element in the order of the structure's list, and are given only where an element's atoms differ by 0.05 e or more.", "A Bader charge is not an oxidation state: in a salt it's usually smaller, and in an alloy it also counts how the atoms share the space.", "Our own script averages the atoms' charges, and gives any maximum of the density on a bond between two like atoms of a non-metal or metalloid to those atoms.", "Electrons between the atoms, as in an electride, count as an atom's unless the density has a maximum there."], "structure": {"cell": {"a": 11.908, "b": 4.973, "c": 7.919, "beta": 110.02}, "sites": [["Ba", "2a", 0, 0, 0], ["Ba", "4i", 0.1784, 0, 0.6287], ["Ag", "4i", 0.3148, 0, 0.0831], ["Si", "4i", 0.4825, 0, 0.641]], "relaxed_in": "r²SCAN", "starting_structure": "a calculated one from the Alexandria database"}, "values": {"mean_charges_e": {"Ba": 1.21, "Ag": -0.68, "Si": -1.13}, "charges_of_unlike_sites_e": {"Ba1": 1.28, "Ba2": 1.17}, "mean_basin_volumes_Å3": {"Ba": 30.2, "Ag": 29.9, "Si": 35.0}}, "ground_state": {"method": "r²SCAN", "program": "our DFT code", "energy_above_hull_meV_per_atom": 64, "magnetic_order": "none"}, "run_times": {"this_property": ["Our DFT code, r²SCAN single point with Bader charges (7 atoms, 480 k-points): 9 s on 16 vCPUs (AMD EPYC)."]}}